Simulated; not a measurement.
{"formula": "Pd12Ag3Sb", "space_group": "P4/mmm", "property": "magnetic ground state among collinear orders", "method": {"name": "r²SCAN", "program": "dft", "known_error": "On metals with no moment on V to Ni or in an f shell in our tests, it told rightly whether a magnet has a net moment or is an antiferromagnet in 4 of 7, gave moments to 7 of 18 that have no magnetic order, and made weak magnets' moments several times too large. Its competing phases and elements may have used any of our builds. Put on one zero, their energies agreed within 0.13 meV per atom in nine of ten, but about one magnetic run in fifty ended in another state."}, "notes": ["The moments are spins alone, and a site's is that within a sphere whose radius is about 0.4 of its atom's shortest bond.", "A label such as Pd1 counts that element's sites, in the structure's order.", "The values with spin–orbit coupling rest on a further run, with no atom moved and the spins started along c. All the others leave it out."], "caution": "Some of these results are doubtful; see the notes after them.", "values": {"magnetic_order": "ferromagnetic", "kind_of_order_is_decided_in_this_method": false, "net_moment_μB_per_formula_unit": 0.85, "magnetisation_T": 0.04, "site_moments_μB": {"Pd1": 0.15, "Pd3": 0.06, "Pd4": 0.13}, "spin_polarisation_at_fermi_level_percent": -13, "with_spin_orbit": {"sizes_of_spin_moments_μB": {"Pd": {"from": 0.02, "to": 0.17}}, "net_spin_moment_μB_per_formula_unit": 0.93}, "without_it_on_the_same_k_points": {"sizes_of_spin_moments_μB": {"Pd": {"from": 0.02, "to": 0.22}}, "net_spin_moment_μB_per_formula_unit": 1.26}}, "structure": {"cell": {"a": 4, "c": 15.633}, "sites": [["Pd", "1a", 0, 0, 0], ["Pd", "1b", 0, 0, 0.5], ["Pd", "2g", 0, 0, 0.2484], ["Pd", "4i", 0, 0.5, 0.124], ["Pd", "4i", 0, 0.5, 0.3752], ["Ag", "1c", 0.5, 0.5, 0], ["Ag", "2h", 0.5, 0.5, 0.2486], ["Sb", "1d", 0.5, 0.5, 0.5]], "relaxed_in": "r²SCAN", "starting_structure": "a calculated one from the Alexandria database"}, "ground_state": {"method": "r²SCAN", "program": "dft", "energy_above_hull_meV_per_atom": 27}, "notes_on_the_results": {"notes": ["The polarisation is averaged over about 0.1 eV, and is negative since it favours the minority spin.", "The magnetic order is undecided, since the lowest states are too close to rank with confidence. One of them has no moments, and the values are for another. DFT often gives a metal weak moments that the real one lacks, so this one's may not be real.", "This is the lowest state found from 11 collinear starts. With the full k-points, and relaxed only where that promised a gain, the best other state, which has no moments, lies 0.4 meV per magnetic atom higher. The atoms that count as magnetic here are 5/12 of the Pd.", "Its states at the Fermi level have no value with spin–orbit coupling, since the ground state and the further runs with it and without it don't all have the same net moment, which may or may not be the coupling's doing."]}}